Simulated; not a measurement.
{"formula": "AgTaO2F2", "space_group": "P2_1/m", "property": "large polarons", "method": {"name": "r²SCAN, by Fröhlich's model and Feynman's solution of it, from the band masses, the Born charges and the vibrations at Γ", "program": "dft", "known_error": "In our tests on six simple semiconductors and halides, the electrons' coupling lay within 20% of the value that follows from measurements in five (listed by Devreese, arXiv:cond-mat/0004497) and was half of it in CuCl (whose measured phonon we took from memory), and holes, edges of d or f bands and compounds of Pb, Bi or Po weren't tested."}, "notes": ["Spin–orbit coupling is left out. Where an edge is made of the levels of Ta, other than s levels, it can change that carrier's mass severalfold, and the other values change with the mass.", "Masses are in electron masses, at the polar phonons' energy from each band edge, and α is the Fröhlich coupling. The model leaves out short-range forces, which can trap a carrier whatever its α.", "Here k is in the reciprocal vectors of the cell that is given.", "The remaining notes are on the crystal's structure and ground state.", "r²SCAN puts Cu's and Ag's filled d levels too high, so such a compound's gap is typically 0.8 to 1.5 eV too narrow, and can close."], "caution": "Some of these results are doubtful; see the notes after them.", "structure": {"cell": {"a": 6.184, "b": 3.795, "c": 7.375, "beta": 86.86}, "sites": [["Ag", "2e", 0.1228, 0.25, 0.3874], ["Ta", "2e", 0.3448, 0.25, 0.8616], ["O", "2e", 0.1549, 0.25, 0.6881], ["O", "2e", 0.5944, 0.25, 0.0902], ["F", "2e", 0.1421, 0.25, 1.0703], ["F", "2e", 0.6052, 0.25, 0.6981]], "relaxed_in": "r²SCAN", "starting_structure": "a calculated one from the Open Quantum Materials Database"}, "values": {"electron_frohlich_coupling": 3.69, "electron_polaron_binding_meV": 173, "electron_polaron_mass_m_e": 2.1, "hole_frohlich_coupling": null, "hole_polaron_binding_meV": null, "hole_polaron_mass_m_e": null, "mean_longitudinal_polar_phonon_meV": 44}, "ground_state": {"method": "r²SCAN", "program": "dft", "energy_above_hull_meV_per_atom": 19, "magnetic_order": "none"}, "notes_on_the_results": {"notes": ["ε∞ is 3.53 and ε₀ is 13.4, and 1/ε∞ − 1/ε₀, as a mean over directions, is 0.204. The longitudinal polar modes that screen most lie between 10 and 108 meV. One mean stands for them only roughly.", "Electrons, at Γ: the conductivity mass is 0.88, and α uses ⟨√m⟩² = 0.89. Summed over the polar modes, α is 3.69, and with a mean phonon of 44 meV the length √(ħ/2mω) is 9.8 Å. The polaron is bound by 173 meV, and its mass is 2.1.", "Holes, at the zone-boundary point k = (0, 0, 0.5): the conductivity mass is 3.6, and α uses ⟨√m⟩² = 4.4. Summed over the polar modes, α is 8.18, and with a mean phonon of 46 meV the length √(ħ/2mω) is 4.4 Å. The polaron is bound by 459 meV, and its mass is 610. With the band's anisotropy, the coupling is taken to add to the polaron's mass as α = 10.83 would in a round band. By direction and band, the masses run from about 2.2 to 24 or more, so one mass stands for them only roughly. The polaron's binding and mass are unsure, since so strongly coupled a carrier may well trap itself and hop, which a large polaron's model doesn't describe. None of these numbers for the holes counts as a value, since in r²SCAN another valley at a point near k = (0.5, 0.2, 0), or a flat stretch of the band, lies within 0.05 eV of their edge, and the model leaves that out.", "The remaining notes are on the crystal's structure and ground state.", "The crystal's relaxation moved far from the starting structure."]}, "run_times": {"this_property": ["r²SCAN DFPT Γ-point phonons, permittivity and Born charges with their ground state (12 atoms, 60 k-points, further k-points of its own for the field's response): 36 s on 16 vCPUs (Intel Xeon).", "r²SCAN single point with band energies, 2 runs (12 atoms, 60 k-points, bands at 105 k-points): 8 to 12 s each on 16 vCPUs (Intel Xeon).", "r²SCAN single point with band energies, 3 runs (12 atoms, 60 k-points, bands at 15 k-points): 11 to 24 s each on 4 vCPUs (Intel Xeon), summing to 49 s.", "Together these used 18 vCPU-minutes."]}}